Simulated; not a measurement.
{"formula": "W3FeB4", "space_group": "Pmm2", "property": "magnetocrystalline anisotropy and orbital moments", "method": {"name": "r²SCAN with spin–orbit coupling, in the projected form, by second variation, summed by tetrahedra", "program": "dft", "known_error": "On 20 ferromagnetic metals in our tests, given their measured structures and orders, it had the measured easy direction for 16 and the anisotropy constant within a factor of two for 10, but another order can reverse its sign. r²SCAN has no unique form for spins that can tilt. On 60 random magnets with small cells, in the DFT code but with smearing, older PAW data and coarser k-meshes, the spin–orbit part in its multicollinear form, which we trust less, differed from the projected form's by a median of 21%, and had the other sign for 6. In the projected form, second variation came within 10% of self-consistent runs for 56 of the 58 of those that had both."}, "notes": ["With so heavy an element, second variation can be a third off a self-consistent result.", "The anisotropy is for 0 K, and includes the dipolar energy. We haven't tested the orbital moments against measurements.", "The remaining notes are on the crystal's structure and ground state.", "r²SCAN puts the magnetic metals Cr, Fe and Co too low in energy beside many of their compounds, so one that has been made can seem unstable, most of all where that element is among its competing phases.", "r²SCAN can give a metal moments that are too large, or that the real one lacks, and can choose the wrong order."], "structure": {"cell": {"a": 3.057, "b": 3.142, "c": 8.255}, "sites": [["W", "1a", 0, 0, 0], ["W", "1b", 0, 0.5, 0.4883], ["W", "1c", 0.5, 0, 0.7021], ["Fe", "1d", 0.5, 0.5, 0.209], ["B", "1a", 0, 0, 0.2765], ["B", "1b", 0, 0.5, 0.792], ["B", "1c", 0.5, 0, 0.3999], ["B", "1d", 0.5, 0.5, 0.9176]], "relaxed_in": "r²SCAN", "starting_structure": "a guess, made by putting other elements into another crystal's structure, and relaxing or resizing it with learned potentials"}, "values": {"anisotropy_constant_MJ_per_m3": 0.55, "anisotropy_energy_meV_per_magnetic_atom": 0.27, "easy_axis": "b", "hard_axis": "a", "direction_is_clear_of_the_k_point_error": true, "orbital_moments_μB": {"spins along b": {"Fe": 0.095}, "spins along c": {"Fe": 0.069}}}, "ground_state": {"method": "r²SCAN", "program": "dft", "energy_above_hull_meV_per_atom": 48, "magnetic_order": "antiferromagnetic"}, "notes_on_the_results": {"notes": ["In the calculated order, spins are opposed in all of the Fe–Fe pairs at 3.06 Å and in all at 3.14 Å. The real crystal's pattern can be another.", "Spin–orbit coupling is added to the collinear state by second variation. In r²SCAN the spin moments within atomic spheres are Fe ±2.42 μB.", "The easiest direction is b. Spins along c cost 0.272 meV per magnetic atom more, and along a, the hardest, 0.575. The barrier between the first two is K = 0.55 MJ/m³, to within about 0.06 from the k-points and how they are summed.", "In meV per magnetic atom, the energy along c less that along b is made of +0.324 from spin–orbit coupling in second variation with smearing, −0.035 from removing the smearing and −0.018 from the dipolar fields between the atoms (without a sample's shape). Half the change in each element's spin–orbit energy is W −0.146, Fe +0.425, B −0.001. That splits what two elements cause together equally between them, and would add up to the first part if second order were exact.", "Orbital moments are means over a site's atoms, projected on orthogonalised (Löwdin) atomic orbitals, in second variation, and positive where parallel to the atom's spin.", "The dipolar part is summed over the spin density of the run without spin–orbit coupling. It leaves out each atom's field on itself, taking an atom to be all the points that lie nearest to it.", "In its projected form, r²SCAN sees the spin density only along the direction that is being tested, so a tilt of the spins away from that direction has no exchange field.", "The finest k-mesh has 5,832 points. The directions' energies are summed on it by tetrahedra, which have no smearing but converge more slowly with the k-mesh. The density, the spin and orbital moments and the elements' shares have a Gaussian smearing of 0.1 eV. The PAW data and the cutoff, of 561 eV, are the defaults of the DFT code."]}, "run_times": {"this_property": ["r²SCAN single point (16 atoms, 216 k-points, spin-polarised): 83 s on 4 vCPUs (Intel Xeon).", "NumPy and SciPy, dipolar sum over the spin density: 19 s on 4 vCPUs (Intel Xeon).", "r²SCAN single point with force-theorem magnetic anisotropy, continued from the converged state, 2 runs (16 atoms, 216 k-points, spin-polarised): 16 min (1,728-point k-mesh for the non-self-consistent bands) and 48 min (5,832-point k-mesh for the non-self-consistent bands) on 4 vCPUs (Intel Xeon).", "Together these used 4.4 vCPU-hours."]}}